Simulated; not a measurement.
{"formula": "Bi17W3O33", "space_group": "P1", "property": "relaxed structure and formation energy", "method": {"name": "r²SCAN+U (U = 3 eV on W)", "program": "dft", "known_error": "On oxides and halides with a U in our tests, it missed measured formation enthalpies by 0.03 eV per atom and volumes by 1% on average. Its competing phases and elements may have used any of our builds. Put on one zero, their energies agreed within 0.13 meV per atom in nine of ten, but about one magnetic run in fifty ended in another state."}, "notes": ["DFT took every step of the relaxation. No distortion of lower symmetry was looked for, except any that an order of spins or orbitals brings, so the crystal may be unstable against one.", "The values with spin–orbit coupling rest on a further run, with no atom moved and the spins started along c. All the others leave it out. Without spin–orbit coupling, the formation energy of a compound of Pb or Bi is probably too low.", "The hull is built from a list of measured and predicted phases of these elements, in the same method. Most of those were relaxed by a learned potential and then loosely by DFT, which in a few left the potential's cell as it was.", "The energies of the metals with a U, and of O₂, F₂ and Cl₂, each have a shift that is fitted to measured formation enthalpies.", "A label such as Bi1 counts that element's sites, in the structure's order.", "The formation energy is relative to rhombohedral Bi, W's fitted energy and O₂'s fitted energy.", "The formation energy isn't corrected for spin–orbit coupling.", "The gap in r²SCAN+U may be too narrow, but a U on Mo or W can also open a gap in a crystal that is really a metal.", "The magnetic orders were compared without spin–orbit coupling, which is strong on W, and can change which is lowest.", "r²SCAN+U can choose the wrong magnetic order, or give one to a crystal that really has none.", "A U can give moments to a compound with one d electron that really has none, as it does the metal SrVO₃, and VO₂, whose ions really pair."], "caution": "Some of these results are doubtful; see the notes after them.", "structure": {"cell": {"a": 10.248, "b": 10.281, "c": 10.488, "alpha": 108.45, "beta": 116.67, "gamma": 101.93}, "sites": [["Bi", "1a", 0, 0, 0], ["Bi", "1a", 0.0059, 0.9226, 0.3333], ["Bi", "1a", 0.1036, 0.8092, 0.6952], ["Bi", "1a", 0.1793, 0.6388, 0.3768], ["Bi", "1a", 0.2459, 0.5183, 0.7436], ["Bi", "1a", 0.2762, 0.3974, 0.0684], ["Bi", "1a", 0.3161, 0.2892, 0.4146], ["Bi", "1a", 0.391, 0.2175, 0.772], ["Bi", "1a", 0.42, 0.113, 0.1349], ["Bi", "1a", 0.463, 1.0036, 0.483], ["Bi", "1a", 0.5116, 0.8774, 0.8059], ["Bi", "1a", 0.5788, 0.799, 0.1825], ["Bi", "1a", 0.6782, 0.5944, 0.8863], ["Bi", "1a", 0.6939, 0.5003, 0.2271], ["Bi", "1a", 0.7636, 0.4007, 0.5805], ["Bi", "1a", 0.8085, 0.2874, 0.9508], ["Bi", "1a", 0.9617, 0.103, 0.628], ["W", "1a", 0.0973, 0.71, 0.0374], ["W", "1a", 0.5822, 0.6849, 0.5153], ["W", "1a", 0.8817, 0.2153, 0.2666], ["O", "1a", 0.0489, 0.3205, 0.481], ["O", "1a", 0.0471, 0.9932, 0.7696], ["O", "1a", 0.0584, 0.1342, 0.2449], ["O", "1a", 0.0882, 0.7981, 0.4812], ["O", "1a", 0.1814, 0.9092, 0.0403], ["O", "1a", 0.188, 0.3014, 0.8036], ["O", "1a", 0.218, 0.8287, 0.2884], ["O", "1a", 0.2394, 0.1967, 0.1379], ["O", "1a", 0.2739, 0.6521, 0.6224], ["O", "1a", 0.2702, 0.6756, 0.0602], ["O", "1a", 0.3156, 0.1234, 0.5075], ["O", "1a", 0.3429, 0.965, 0.8388], ["O", "1a", 0.4043, 0.4221, 0.7263], ["O", "1a", 0.3754, 0.5313, 0.3481], ["O", "1a", 0.4486, 0.8072, 0.5428], ["O", "1a", 0.4546, 0.3053, 0.0885], ["O", "1a", 0.4934, 0.7258, 0.9363], ["O", "1a", 0.5019, 0.2171, 0.3921], ["O", "1a", 0.4965, 0.5665, 0.1371], ["O", "1a", 0.5542, 0.1023, 0.7419], ["O", "1a", 0.6731, 0.4005, 0.7214], ["O", "1a", 0.6363, 0.6999, 0.7202], ["O", "1a", 0.6522, 0.3864, 0.9829], ["O", "1a", 0.6914, 0.8184, 0.4868], ["O", "1a", 0.7298, 0.2709, 0.2805], ["O", "1a", 0.6798, 0.5389, 0.4786], ["O", "1a", 0.7683, 0.1136, 0.0283], ["O", "1a", 0.7717, 0.7331, 0.2146], ["O", "1a", 0.8009, 0.0281, 0.2525], ["O", "1a", 0.9382, 0.8066, 0.0477], ["O", "1a", 0.9558, 0.3826, 0.225], ["O", "1a", 0.9741, 0.6189, 0.8162], ["O", "1a", 0.9893, 0.561, 0.0582]], "relaxed_in": "r²SCAN+U (U = 3 eV on W)", "before_relaxation": {"source": "a calculated one from the Alexandria database", "space_group": "P1", "cell": {"a": 10.251, "b": 10.311, "c": 10.385, "alpha": 109.16, "beta": 114.12, "gamma": 102.72}, "sites": [["Bi", "1a", 0, 0, 0], ["Bi", "1a", 0.0013, 0.9239, 0.3407], ["Bi", "1a", 0.0922, 0.809, 0.6993], ["Bi", "1a", 0.1653, 0.6294, 0.377], ["Bi", "1a", 0.2281, 0.5216, 0.758], ["Bi", "1a", 0.2777, 0.4081, 0.0955], ["Bi", "1a", 0.3471, 0.3087, 0.4564], ["Bi", "1a", 0.3889, 0.2184, 0.7877], ["Bi", "1a", 0.4159, 0.1171, 0.1228], ["Bi", "1a", 0.4469, 0.9964, 0.4714], ["Bi", "1a", 0.5001, 0.8821, 0.7942], ["Bi", "1a", 0.5706, 0.8122, 0.1935], ["Bi", "1a", 0.6548, 0.6095, 0.8794], ["Bi", "1a", 0.7027, 0.5138, 0.2384], ["Bi", "1a", 0.7539, 0.3961, 0.5571], ["Bi", "1a", 0.8023, 0.281, 0.9535], ["Bi", "1a", 0.9516, 0.109, 0.6357], ["W", "1a", 0.0903, 0.6988, 0.0285], ["W", "1a", 0.5834, 0.6932, 0.5029], ["W", "1a", 0.8772, 0.2142, 0.276], ["O", "1a", 0.016, 0.3331, 0.4996], ["O", "1a", 0.0197, 0.9917, 0.7748], ["O", "1a", 0.0339, 0.1385, 0.2553], ["O", "1a", 0.0431, 0.7684, 0.4547], ["O", "1a", 0.1749, 0.8996, 0.0212], ["O", "1a", 0.1879, 0.3114, 0.8247], ["O", "1a", 0.1987, 0.8171, 0.2731], ["O", "1a", 0.2334, 0.1971, 0.1315], ["O", "1a", 0.2495, 0.6645, 0.6283], ["O", "1a", 0.2724, 0.6701, 0.0503], ["O", "1a", 0.2941, 0.1028, 0.5127], ["O", "1a", 0.3211, 0.9875, 0.8188], ["O", "1a", 0.3863, 0.4263, 0.72], ["O", "1a", 0.3876, 0.5113, 0.3923], ["O", "1a", 0.4294, 0.7993, 0.5239], ["O", "1a", 0.4556, 0.3245, 0.0864], ["O", "1a", 0.4902, 0.7313, 0.9391], ["O", "1a", 0.4943, 0.2018, 0.3796], ["O", "1a", 0.5171, 0.6093, 0.2462], ["O", "1a", 0.5552, 0.1018, 0.7392], ["O", "1a", 0.6107, 0.4196, 0.6606], ["O", "1a", 0.6411, 0.7396, 0.7272], ["O", "1a", 0.654, 0.3977, 0.9732], ["O", "1a", 0.7009, 0.8679, 0.5158], ["O", "1a", 0.7143, 0.2816, 0.2844], ["O", "1a", 0.7182, 0.5739, 0.4919], ["O", "1a", 0.7457, 0.1082, 0.0334], ["O", "1a", 0.7472, 0.7289, 0.1971], ["O", "1a", 0.7831, 0.0357, 0.2819], ["O", "1a", 0.93, 0.7848, 0.0301], ["O", "1a", 0.9474, 0.384, 0.2308], ["O", "1a", 0.9842, 0.5969, 0.8013], ["O", "1a", 0.9941, 0.5349, 0.0458]]}}, "values": {"formation_energy_eV_per_atom": -1.531, "energy_above_hull_meV_per_atom": 53, "band_gap_eV": 1.38, "gap_is_direct": false, "least_direct_gap_eV": 1.41, "density_g_per_cm3": 9.01, "volume_Å3_per_atom": 16.11, "magnetic_order": "ferromagnetic", "kind_of_order_is_decided_in_this_method": false, "net_moment_μB_per_formula_unit": 1.0, "band_gap_with_spin_orbit_eV": 1.15, "dimensions_of_bonding": 3, "is_polar": true, "nearest_neighbours_Å": {"W–O": 1.77, "Bi–O": 2.07}, "neighbours": {"Bi1": "6 O (4 at 2.18 to 2.26 and 2 at 2.65 to 2.94 Å) [1 more O at 3.42 Å]", "Bi2": "7 O at 2.23 to 2.72 Å and 1 Bi at 3.34 Å", "Bi3": "6 O (3 at 2.09 to 2.14 and 3 at 2.80 to 3.08 Å) [BiO₃ trigonal pyramid]", "Bi4 and Bi11": "7 O at 2.21 to 2.72 Å", "Bi5": "5 O at 2.11 to 2.53 Å", "Bi6 and Bi16": "6 O (5 at 2.16 to 2.57 and 1 at 2.90 to 2.92 Å)", "Bi7": "6 O (4 at 2.21 to 2.42 and 2 at 2.72 to 2.81 Å) [2 more O at 3.17 to 3.23 Å]", "Bi8": "7 O (5 at 2.29 to 2.52 and 2 at 2.86 to 2.90 Å) [1 more O at 3.46 Å]", "Bi9 and Bi14": "6 O at 2.17 to 2.65 Å [more O from 3.17 Å]", "Bi10 and Bi15": "5 O (4 at 2.07 to 2.35 and 1 at 2.68 to 2.82 Å)", "Bi12": "6 O (3 at 2.11 to 2.18 and 3 at 2.54 to 2.78 Å)", "Bi13": "8 O at 2.16 to 3.04 Å [1 more O at 3.41 Å]", "Bi17": "5 O (2 at 2.13 to 2.18 and 3 at 2.94 to 3.28 Å, the nearest two 89° apart) and 1 Bi at 3.34 Å [1 more O at 3.78 Å]", "W1 and W3": "6 O at 1.80 to 2.21 Å [WO₆ octahedron, uneven bonds, angles 76 to 104°]", "W2": "5 O at 1.77 to 2.09 Å [WO₅ trigonal bipyramid]", "O1": "1 W at 1.84 Å and 1 Bi at 2.36 Å (W–O–Bi 162°)", "O2": "3 Bi (1 at 2.11, 1 at 2.13 and 1 at 2.65 Å, the nearest two 124° apart)", "O3": "3 Bi (1 at 2.21, 1 at 2.22 and 1 at 2.67 Å) and 1 W at 2.21 Å", "O4": "3 Bi (1 at 2.14, 1 at 2.27 and 1 at 2.30 Å)", "O5 and O31": "1 W at 1.99 to 2.04 Å and 2 Bi at 2.18 to 2.51 Å", "O6 and O17": "4 Bi at 2.11 to 2.68 Å", "O7, O14 and O30": "1 W at 1.89 to 2.10 Å and 3 Bi at 2.22 to 2.81 Å", "O8": "4 Bi at 2.21 to 2.42 Å", "O9 and O28": "4 Bi (3 at 2.14 to 2.43 and 1 at 2.80 to 2.86 Å)", "O10 and O24": "1 W at 1.77 to 1.80 Å and 2 Bi at 2.63 to 2.94 Å", "O11, O13, O16, O18 and O20": "4 Bi (3 at 2.11 to 2.38 and 1 at 2.61 to 2.86 Å)", "O12": "4 Bi (2 at 2.09 to 2.21 and 2 at 2.63 to 2.90 Å, the nearest two 115° apart)", "O15": "1 W at 2.09 Å and 3 Bi (1 at 2.29, 1 at 2.33 and 1 at 2.35 Å)", "O19": "3 Bi (1 at 2.17 and 2 at 2.18 Å)", "O21": "3 Bi (1 at 2.07, 1 at 2.16 and 1 at 2.92 Å, the nearest two 126° apart)", "O22 and O26": "1 W at 1.91 to 2.00 Å and 2 Bi (1 at 2.13 to 2.26 and 1 at 2.59 to 2.61 Å)", "O23": "4 Bi (3 at 2.16 to 2.33 and 1 at 2.66 Å)", "O25 and O33": "1 W at 1.81 to 1.83 Å and 3 Bi at 2.57 to 3.04 Å", "O27": "1 W at 1.98 Å and 3 Bi (1 at 2.22, 1 at 2.55 and 1 at 2.94 Å)", "O29": "1 W at 1.86 Å and 2 Bi at 2.50 and 2.54 Å", "O32": "1 W at 1.83 Å and 2 Bi at 2.35 and 3.03 Å"}, "shortest_distances_of_other_pairs_Å": {"Bi–W": 3.41}, "lowest_mixture_of_other_formulas": [{"formula": "Bi2WO6", "space_group": "Pca2_1", "share_of_atoms": 0.509, "formation_energy_eV_per_atom": -1.84, "structure_is_from": "the Materials Project"}, {"formula": "Bi2O3", "space_group": "P2_1/c", "share_of_atoms": 0.472, "formation_energy_eV_per_atom": -1.373, "structure_is_from": "the Materials Project"}, {"formula": "Bi", "share_of_atoms": 0.019}], "energy_above_that_mixture_meV_per_atom": 53}, "notes_on_the_results": {"notes": ["The crystal's relaxation moved far from the starting structure.", "Through its 5 to 8 O, each Bi shares a face with 0 to 1 Bi, edges with 2 to 9 Bi and 0 to 2 W, and corners with 2 to 5 Bi and 0 to 3 W. Through its 6 O, W1 shares edges with 5 Bi, and corners with 6 Bi. Through its 5 O, W2 shares edges with 2 Bi, and corners with 8 Bi. Through its 6 O, W3 shares edges with 4 Bi, and corners with 8 Bi.", "Started from a learned potential's guess instead, DFT ends with 37 of the 53 atoms over 0.15 Å from the places that are given, by up to 0.99 Å for O. That is 82 meV higher for all 53 atoms together.", "Another structure of this formula, one from the Materials Project in space group P1 too, lies 1 meV per atom above the crystal, which counts as a tie, and its volume is about 2% larger.", "The magnetic order is undecided, since the lowest states are too close to rank with confidence. The spins lie 10.2 Å or more apart and hardly couple, so they would be paramagnetic at all but the lowest temperatures.", "Occupations of the d shells' natural orbitals, out of 1 for each spin, with U = 3 eV on W: W1, 0.40, 0.39, 0.35, 0.34, 0.33 in both spins; W2, majority 0.96, 0.38, 0.37, 0.32, 0.31 and minority 0.35, 0.34, 0.32, 0.28, 0.19; W3, 0.39 × 2, 0.35, 0.34, 0.33 in both spins.", "The electrons with a U may settle in several states, and this is the lowest that a search found in this cell.", "The band gap is indirect, from the zone-boundary point k = (0, 0.5, 0) to Γ. Both edges of the gap belong to the majority spin. The least direct gap within one spin lies at a point near k = (0.17, −0.25, 0.08). Here k is in the reciprocal axes of the conventional cell.", "Its band edges weren't searched for again with spin–orbit coupling, so its gap with that may be too wide."]}, "run_times": {"relaxation_and_ground_state": ["The learned potential PET-MAD, first guess at the structure, which DFT may not use (53 atoms): 28 s on 4 vCPUs (AMD EPYC).", "r²SCAN+U single point, 25 runs: from 18 s (53 atoms, 8 k-points, spin-polarised, light settings) to 7.6 min (106 atoms, 32 k-points, spin-polarised) on 16 vCPUs, summing to 40 min.", "r²SCAN+U relaxation, 5 runs (53 atoms): from 99 s (4×4×4 k-mesh, 2 steps) to 11 min (4×4×4 k-mesh, spin-polarised, 19 steps) on 16 vCPUs (AMD EPYC), summing to 22 min.", "r²SCAN+U search for the lowest filling of the orbitals, 2 runs (53 atoms, 8 k-points, spin-polarised, light settings): 56 s to 4.3 min each on 16 vCPUs (AMD EPYC).", "r²SCAN+U single point with band energies, 3 runs (53 atoms, spin-polarised): from 49 s (8 k-points, bands at 16 k-points) to 3.3 min (4×4×4 k-mesh, bands at 37 k-points) on 16 vCPUs (AMD EPYC), summing to 6.7 min.", "r²SCAN+U+SOC single point with band energies (53 atoms, 8 k-points, bands at 16 k-points): 2.9 min on 16 vCPUs (AMD EPYC).", "Together these used 20 vCPU-hours."]}}